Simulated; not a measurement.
{"formula": "Ba2Nb2O7", "space_group": "C2/m", "property": "band gap", "method": {"name": "HSE06, without phonons or spin–orbit coupling, but for the values that name the coupling", "program": "dft"}, "notes": ["HSE06's band edges were sought on its k-mesh, at points where the ground state's bands lie at or near their edges, and where its own levels pointed to a narrower gap. So a place that symmetry doesn't fix is usually taken from those bands, and is only rough.", "Coordinates of k are in the reciprocal axes of the conventional cell."], "caution": "The crystal's structure or ground state is in some doubt; see the notes after the results.", "values": {"band_gap_eV": 5.81, "gap_type": "indirect, but nearly direct", "valence_top_at": "near k = (0, 0.39, 0)", "conduction_bottom_at": "Γ", "least_direct_gap_eV": 5.83, "least_direct_gap_at": "Γ", "band_gap_with_spin_orbit_eV": 5.81}, "structure": {"cell": {"a": 8, "b": 10.5, "c": 5.454, "beta": 101.44}, "sites": [["Ba", "4g", 0, 0.3024, 0], ["Nb", "4i", 0.2239, 0, 0.4161], ["O", "2c", 0, 0, 0.5], ["O", "4i", 0.3845, 0, 0.7057], ["O", "8j", 0.2411, 0.1432, 0.2315]], "relaxed_in": "r²SCAN", "starting_structure": "a calculated one from the Alexandria database"}, "ground_state": {"method": "r²SCAN", "program": "dft", "energy_above_hull_meV_per_atom": 105, "band_gap_eV": 4.81, "magnetic_order": "none"}, "notes_on_the_results": {"notes": ["At their nearest, the two edges' k-points lie 0.24 Å⁻¹ apart.", "Spin–orbit coupling doesn't change the gap in r²SCAN on this structure, and so is taken not to change HSE06's.", "The remaining notes are on the crystal's structure and ground state.", "Another structure of this formula, one built by analogy with a form of Sr₂Nb₂O₇, in space group Cmc2_1, lies 95 meV per atom below the crystal."], "on_the_method": {"known_error": "In our tests on 35 oxides of early transition metals to which it gave over 4 eV, HSE06's gap was always wider than the measured one, mostly an edge of absorption, by 1.0 eV on average."}}, "run_times": {"this_property": ["HSE06 single point with band energies (11 atoms, 24 k-points, bands at 6 k-points): 12 s on 16 vCPUs (AMD EPYC).", "r²SCAN+SOC single point with band energies (11 atoms, 48 k-points, with a search for the band edges over many further k-points): 11 s on 16 vCPUs (AMD EPYC).", "Together these used 6.1 vCPU-minutes.", "Of these, the runs added for a study of the band edges with spin–orbit coupling (methods run: r²SCAN+SOC) used 2.9 vCPU-minutes.", "A calculation may also rest on runs that weren't added for it."]}}